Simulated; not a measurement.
{"formula": "Cu2CdGeSeS3", "space_group": "Cm", "property": "surface energy and band edges", "of": {"face": "(0 1 0)", "termination": "CuS, with CdGeSeS at 1.81 Å beneath it as cut"}, "method": {"name": "r²SCAN on a slab, with HSE06 for the band edges that are marked so", "program": "dft", "known_error": "In our tests on ten faces, ionisation energies were on average 0.4 eV off in HSE06 and 0.8 in r²SCAN, and up to 1.1 and 1.7 too low (MgO), and seven faces' affinities 0.3 and 0.4 eV off on average, and up to 0.9 and 1.2; the surface energy is untested."}, "notes": ["The cut breaks 4.8 Cd–S (2.56 Å), 4.8 Cu–S (2.29 Å) and 4.8 Cu–Se (2.44 Å) bonds per nm², for the two new faces together.", "The slab is bare and stoichiometric. A learned potential (PET-OMat) chose its cut and starting positions, from which r²SCAN relaxed it, with its middle held. A reconstruction may have been missed.", "The remaining notes are on the crystal's structure and ground state.", "r²SCAN puts Cu's and Ag's filled d levels too high, so such a compound's gap is typically 0.6 to 1.1 eV too narrow, and can close."], "caution": "Some of these results are doubtful; see the notes after them.", "values": {"surface_energy_J_per_m2": 0.6, "ionisation_energy_eV": 5.52, "electron_affinity_eV": 4.91, "ionisation_energy_hse06_eV": 6.13, "electron_affinity_hse06_eV": 4.72, "gap_at_face_eV": 0.61, "tensile_surface_stress_averaged_over_directions_N_per_m": 0.0, "outer_atoms_move_out_from_slab_middle_A": {"S": 0.22, "Cu": -0.61}}, "structure": {"cell": {"a": 7.872, "b": 7.862, "c": 6.581, "beta": 126.17}, "sites": [["Cu", "4b", 0, 0.2353, 0], ["Cd", "2a", 0.4909, 0, 0.4775], ["Ge", "2a", 0.9838, 0, 0.4829], ["Se", "2a", 0.3571, 0, 0.762], ["S", "2a", 0.8914, 0, 0.7488], ["S", "4b", 0.3561, 0.2743, 0.2184]], "relaxed_in": "r²SCAN", "starting_structure": "a calculated one from the Open Quantum Materials Database", "slab": {"atoms": 40, "thickness_A": 19.7, "surface_cell": {"a": 6.58, "b": 6.64, "gamma": 106.9}}}, "ground_state": {"method": "r²SCAN", "program": "dft", "energy_above_hull_meV_per_atom": 14, "magnetic_order": "none"}, "notes_on_the_results": {"notes": ["Another cut of this face gives 0.58 J/m², as the mean of its two sides.", "Another cut of this face, which the learned potential puts about as low or lower, wasn't calculated to the end or failed a check."]}, "run_times": {"this_property": ["The learned potential PET-OMat, first guess at the structure, which DFT may not use (8 atoms): 10 s on 4 vCPUs (Intel Xeon).", "The learned potential PET-OMat, screening and relaxations of candidate slabs, 5 runs (at most 128 atoms): from 38 s (1 face) to 5.0 min (13 faces) on 16 vCPUs, summing to 9.0 min.", "r²SCAN single point, 31 runs: from 17 s (32 atoms, 6 k-points, cell with vacuum) to 6.4 min (96 atoms, 30 k-points, cell with vacuum) on 16 vCPUs (AMD EPYC), summing to 58 min.", "r²SCAN single point, 6 runs: from 25 s (8 atoms, 252 k-points) to 41 s (24 atoms, 9 k-points, cell with vacuum) on 4 vCPUs (AMD EPYC), summing to 3.2 min.", "r²SCAN relaxation in a fixed cell, 7 runs (cell with vacuum): from 43 s (24 atoms, 16 k-points, 5 steps) to 8.0 min (80 atoms, 20 k-points, 7 steps) on 16 vCPUs (AMD EPYC), summing to 16 min.", "HSE06 single point with band energies (8 atoms, 100 k-points, bands at 2 k-points): 36 s on 16 vCPUs (AMD EPYC).", "r²SCAN single point with band energies, 2 runs (8 atoms, bands at 1 k-point): 14 s (100 k-points) and 16 s (128 k-points) on 4 vCPUs (AMD EPYC).", "r²SCAN single point with band energies, 2 runs (cell with vacuum): 89 s (40 atoms, 25 k-points, bands at 20 k-points) and 2.2 min (48 atoms, 18 k-points, bands at 22 k-points) on 16 vCPUs (AMD EPYC).", "HSE06 single point, 3 runs (cell with vacuum): from 7.1 min (24 atoms, 9 k-points) to 94 min (48 atoms, 6 k-points) on 16 vCPUs (AMD EPYC), summing to 1.9 h.", "Together these used 54 vCPU-hours.", "These runs were for 9 cuts of its faces together."]}}